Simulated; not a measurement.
{"formula": "Ba2Cu2CoO2S2", "space_group": "I4/mmm", "property": "electronic permittivity and Born charges", "method": {"name": "HSE06 perturbation theory, with the ions held, on the structure from r²SCAN, in its magnetic order and averaged over that order's domains", "program": "dft", "known_error": "In our tests of HSE06 on 15 magnetic insulators, beside four in which it gave no value or didn't finish, the electronic permittivity was typically 6% from the measured one, and no crystal's mean error was much over 10%, except in two compounds of Eu, whose values were 20 and 51% too high."}, "notes": ["The indices and the reflectance, at normal incidence, hold well below the gap and above the vibrations, and the polarisability is by Clausius and Mossotti's relation. A single permittivity is a mean over directions, and the single index and the reflectance follow from the mean electronic permittivity. The principal indices are listed lowest first, and the birefringence is their spread.", "Tensors have x along a and y in the plane of a and b, and a Born tensor is that of the atom at its site's listed position, with a row for each direction of the field.", "The structure's stability wasn't tested in HSE06.", "The remaining notes are on the crystal's structure and ground state.", "r²SCAN can choose the wrong magnetic order, or give one to a crystal that really has none.", "r²SCAN puts the magnetic metals Cr, Fe and Co too low in energy beside many of their compounds, so this crystal's energy above the hull may be too high."], "caution": "Some of these results are doubtful; see the notes after them.", "structure": {"cell": {"a": 4.006, "c": 19.366}, "sites": [["Ba", "4e", 0, 0, 0.4036], ["Cu", "4d", 0, 0.5, 0.25], ["Co", "2a", 0, 0, 0], ["O", "4c", 0, 0.5, 0], ["S", "4e", 0, 0, 0.1812]], "relaxed_in": "r²SCAN", "starting_structure": "a calculated one from the Materials Project"}, "values": {"electronic_permittivity": 5.77, "refractive_index": 2.4, "principal_refractive_indices": [2.37, 2.417, 2.417], "birefringence": 0.047, "reflectance_below_the_gap": 0.17, "electronic_polarisability_Å3_per_formula_unit": 22.8, "electronic_permittivity_tensor": [[5.84, 0, 0], [0, 5.84, 0], [0, 0, 5.62]], "born_charges_e": [{"site": "Ba", "mean": 2.91, "tensor": [[2.58, 0, 0], [0, 2.58, 0], [0, 0, 3.57]]}, {"site": "Cu", "mean": 0.82, "tensor": [[1.03, 0, 0], [0, 1.03, 0], [0, 0, 0.39]]}, {"site": "Co", "mean": 2.28, "tensor": [[2.82, 0, 0], [0, 2.82, 0], [0, 0, 1.21]]}, {"site": "O", "mean": -2.66, "tensor": [[-2.35, 0, 0], [0, -3.08, 0], [0, 0, -2.55]]}, {"site": "S", "mean": -2.21, "tensor": [[-2.31, 0, 0], [0, -2.31, 0], [0, 0, -2.02]]}]}, "ground_state": {"method": "r²SCAN", "program": "dft", "energy_above_hull_meV_per_atom": 90, "magnetic_order": "antiferromagnetic"}, "notes_on_the_results": {"notes": ["Those differ slightly, which adds to the error of any difference between the runs, and can by itself fail a check.", "The field's first k-mesh was too coarse, so HSE06's response is from a finer one.", "Where the gap without exact exchange is narrow or closed, as it is here, HSE06's electronic permittivity can be far off.", "The remaining notes are on the crystal's structure and ground state.", "In its magnetic order, a distortion strains the crystal by up to 0.9%, which is averaged out in the structure that is given.", "Without a U, the gap in r²SCAN of a compound with moments on an open d shell can be several times too narrow."]}, "run_times": {"this_property": ["HSE06 single point (18 atoms, 32 k-points, spin-polarised): 69 s on 16 vCPUs (AMD EPYC).", "HSE06 DFPT permittivity and Born charges with their ground state (18 atoms, 32 k-points, spin-polarised): 43 min on 32 vCPUs (AMD EPYC).", "PBEsol+U single point, 5 runs (18 atoms, spin-polarised): from 16 s (24 k-points, light settings) to 54 s (128 k-points) on 4 vCPUs (AMD EPYC), summing to 2.4 min.", "PBEsol+U search for the lowest filling of the orbitals, 2 runs (18 atoms, 15 k-points, spin-polarised, light settings): 9 to 41 s each on 4 vCPUs (AMD EPYC).", "PBEsol+U single point with band energies (18 atoms, 128 k-points, bands at 99 k-points, spin-polarised): 29 s on 16 vCPUs (AMD EPYC).", "PBEsol+U single point with band energies (18 atoms, 128 k-points, bands at 4 k-points, spin-polarised): 49 s on 4 vCPUs (AMD EPYC).", "HSE06 DFPT permittivity and Born charges with their ground state (18 atoms, 100 k-points, further k-points of its own for the field's response, spin-polarised): 19 min on 32 vCPUs (AMD EPYC).", "Together these used 34 vCPU-hours."]}}